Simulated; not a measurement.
{"formula": "BaSrRh2In4", "space_group": "Amm2", "property": "optical response and colour of a metal", "method": {"name": "r²SCAN", "program": "dft", "known_error": "In our tests on 21 metals, its reflectance near 633 nm missed the measured one by 4 percentage points in the median, but by 19 to 28 in copper, TiN and AuAl₂, and in an earlier test by 38 in VN."}, "notes": ["The spectrum is that of independent particles, without local fields or spin–orbit coupling. The free electrons' damping isn't calculated, but taken as 0.1 eV. The transitions between bands are smeared by 0.1 eV, and their lifetimes, which would smooth peaks and dips, are left out.", "A reflectance is a flat surface's at normal incidence, and the colour is that of its mirror reflection in daylight. They and ε are means over polarisations. The film is free-standing and has that mean ε, and the sunlight is AM1.5G. The sphere is far smaller than the wavelength, and a value for a range is a mean over photon energy. The dip is the lowest clear local minimum from 390 to 750 nm, and its place is only rough.", "The lowest plasmon is taken as the first energy at which ε₁ rises through zero with an ε₂ under 2, or under 5 if that zero is sharp. The strongest peak of energy loss can lie far higher. Over 8 eV ε₁ often grazes zero, so the plasmon can be many eV wide, and another zero could have counted. Its energy hasn't been tested against measurement."], "values": {"unscreened_plasma_energy_of_free_electrons_eV": 3.93, "least_unscreened_plasma_energy_over_polarisations_eV": 2.97, "polarisation_of_plasmon_and_onset": "along b", "lowest_plasmon_eV": 11.05, "interband_onset_eV": null, "reflectance_percent": {"450 nm": 44, "550 nm": 50, "633 nm": 52, "650 nm": 54}, "permittivity_at_633_nm": {"ε1": -1.6, "ε2": 13}, "dip_in_reflectance": {"wavelength_nm": 450, "reflectance_percent": 44}, "interband_ε2": {"0.5 eV": 49, "0.75 eV": 35, "1 eV": 29, "1.25 eV": 25, "1.5 eV": 20, "2 eV": 13, "3 eV": 11, "5 eV": 5.3}, "plasmonic_quality_−ε1/ε2_at_633_nm": 0.13, "colour_CIELAB": {"L*": 76, "a*": 1, "b*": 6, "C*": 6}, "sunlight_absorbed_by_an_opaque_piece_percent": 42, "daylight_through_a_10_nm_film_percent": 34, "width_of_hyperbolic_range_eV": 0.0, "absorption_of_a_small_sphere_in_water_um2_per_um3": {"400 to 700 nm": 21, "700 to 1350 nm": 6.3}, "mean_interband_ε2_from_800_to_2500_nm": 30}, "structure": {"cell": {"a": 8.031, "b": 4.465, "c": 11.202}, "sites": [["Ba", "2a", 0, 0, 0], ["Sr", "2b", 0.5, 0, 0.1072], ["Rh", "2a", 0, 0, 0.2678], ["Rh", "2b", 0.5, 0, 0.8355], ["In", "4c", 0.1989, 0, 0.7157], ["In", "4c", 0.3085, 0, 0.3899]], "relaxed_in": "r²SCAN", "starting_structure": "a calculated one from the Open Quantum Materials Database"}, "ground_state": {"method": "r²SCAN", "program": "dft", "energy_above_hull_meV_per_atom": 5, "magnetic_order": "none"}, "notes_on_the_results": {"notes": ["The free electrons' plasma energy is 3.93 eV (4.2 along a, 4.5 along b and 3.0 along c). The plasmon is given for light polarised along b, where the crystal conducts best. That polarisation's ε₁ first rises through zero at 0.97 eV, but with an ε₂ of 32 that is too damped to count as a plasmon. The lowest zero that is sharp, or has little loss, is the plasmon at 11.05 eV.", "For light polarised along b, the ε₂ of the transitions between bands is already over 1 at 0.3 eV, the lowest energy that is looked at, so no onset is given. A clear window, in which it stays under 1 just above the plasmon, is looked for only where the plasmon lies under 5 eV.", "At 633 nm, by axis, ε is −2.5 + 9.1i along a, −7.1 + 11i along b and 4.9 + 18i along c. Depending on the polarisation, it reflects 48% along a, 61% along b and 48% along c, a contrast of 13 points.", "The absorption of a small sphere of it in water has no strong, clear peak between 0.5 and 5 eV, but rises to 79 μm² per μm³ by 5 eV. The sphere's plasmon needs ε₁ near −3.5 and a small ε₂.", "From 2.29 eV to 3.37 eV, ε₁ is negative for one polarisation and positive for another, and that is the widest of several such stretches. But to count as hyperbolic it has to be larger in size than ε₂ in both, and no such range is 0.05 eV wide. Within that stretch it comes nearest at 2.99 eV, where ε is 3.6 + 12i along a, −1.5 + 9.8i along b and −3.8 + 13i along c."]}, "run_times": {"this_property": ["r²SCAN single point with independent-particle optics (8 atoms, 288 k-points, 144-point k-mesh for the optics, 131 bands, k·p interpolation between the k-points): 2.2 min on 4 vCPUs (AMD EPYC)."]}}